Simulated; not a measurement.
{"formula": "Rb3InSe3", "space_group": "C2/m", "property": "orbital make-up of the electronic states", "method": {"name": "r²SCAN+rVV10, with Löwdin's projections of the states", "program": "our DFT code", "known_error": "In our tests on 61 crystals, our DFT code and VASP agreed within 0.05 eV on a centre and 1 point on a share nine times in ten, but another choice of orbitals often changes a share by 10 to 60% of itself, and typically moves a centre by 0.1 eV, or by 0.3 for an early metal's d and 0.7 for a metal's p."}, "notes": ["Our DFT code projects the states on free atoms' orbitals, made orthogonal by Löwdin's method, and our own script averages over energy, so counts and shares are approximate.", "A shell's centre is the mean energy of the middle 80% of its filled states, over all its element's atoms, and its marks are the means around their 10% and 90% points. Its count includes its share of the bonds, so a formally empty shell has one too.", "Energies are from the valence-band top, and states are counted down to −17 eV. A shell may have gaps between its marks, so its centre is a mean and needn't be a level. Weight in a distant band can pull a mark far out, and the centre too.", "The shares of the highest filled and the lowest empty state are means over any states that are degenerate with them. Those within 0.3 eV can differ, since a flatter band nearby can outweigh that state.", "These states are calculated without spin–orbit coupling, which would split In 5p, Rb 4p and Se 4p.", "The remaining notes are on the crystal's structure and ground state.", "The gap in r²SCAN+rVV10 is typically 20 to 30% too narrow, by our tests."], "caution": "Some of these results are doubtful; see the notes after them.", "values": {"filled_shells": {"Rb 4p": {"electrons_per_atom": 6.0, "centre_eV": -10.39, "lower_mark_eV": -10.9, "upper_mark_eV": -10.1}, "In 5s": {"electrons_per_atom": 1.0, "centre_eV": -5.31, "lower_mark_eV": -11.9, "upper_mark_eV": -4.1}, "In 5p": {"electrons_per_atom": 1.7, "centre_eV": null, "lower_mark_eV": null, "upper_mark_eV": -1.2}, "Se 4p": {"electrons_per_atom": 5.0, "centre_eV": -0.87, "lower_mark_eV": -3.0, "upper_mark_eV": -0.2}}, "shares_within_0.3_eV_of_the_valence_band_top_percent": {"Se 4p": 96, "the rest": 3}, "shares_within_0.3_eV_of_the_conduction_band_bottom_percent": {"Se 4p": 18, "In 5s": 11, "In 5p": 1, "the rest": 70}, "shares_of_the_highest_filled_state_percent": {"Se 4p": 98, "the rest": 2}, "shares_of_the_lowest_empty_state_percent": {"Se 4p": 13, "In 5s": 10, "In 5p": 1, "the rest": 76}}, "structure": {"cell": {"a": 9.299, "b": 13.939, "c": 8.136, "beta": 101.08}, "sites": [["Rb", "4g", 0, 0.1748, 0], ["Rb", "4h", 0, 0.2428, 0.5], ["Rb", "4i", 0.3927, 0, 0.146], ["In", "4i", 0.1761, 0, 0.6502], ["Se", "4i", 0.1038, 0, 0.3189], ["Se", "8j", 0.1987, 0.3486, 0.22]], "relaxed_in": "r²SCAN+rVV10", "starting_structure": "a calculated one, made by putting other elements into a structure from the Materials Project or the Crystallography Open Database and relaxing it with the learned potential PET-OMat"}, "ground_state": {"method": "r²SCAN+rVV10", "program": "our DFT code", "energy_above_hull_meV_per_atom": 0, "magnetic_order": "none"}, "notes_on_the_results": {"notes": ["Part of In 5p lies far down, among the s bands, which pull its lower mark down to −11.5 eV, and can pull its centre too, which comes out at −4.43 eV, so neither is given as a value.", "The highest energy at which Rb 4p holds most of the states is −9.96 eV, and the next band begins 5.40 eV above that.", "The rest of the states lies in shells that aren't named, such as most elements' outer s, or in no orbital, as between the atoms. At the conduction-band bottom it is so large that the named shells are a poor description. Most metals' empty p shells aren't projected on, so their neighbours' counts and shares take in part of that weight."]}, "run_times": {"this_property": ["Our DFT code, r²SCAN+rVV10 single point with density of states (14 atoms, 4×4×4 k-mesh, 448-point k-mesh for the density of states): 33 s on 16 vCPUs (AMD EPYC)."]}}